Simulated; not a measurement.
{"material": "amorphous Al₅₆Si₃₁Ti₁₃ oxide", "family": "silicate glasses and oxynitrides", "design": {"base": "Al", "second": "Si", "second_percent": 31, "third": "Ti", "third_percent": 13, "fourth": null, "fourth_percent": 0, "nitrogen": 0}, "nominal_atomic_percent": {"Al": 20.59, "O": 63.24, "Si": 11.4, "Ti": 4.78}, "method": "One cell of this glass, which learned potentials quenched from the melt and DFT then relaxed. One cell's values scatter about the glass's. Springs kept the hot anions from pairing. So fast a quench leaves more disorder than a real glass has, and the composition may really crystallise or unmix. VASP then calculated the cells in r²SCAN+rVV10 at one k-point, without spin. A cell counts as relaxed if no force is over 0.15 eV/Å. A learned potential proposes how the ions follow a strain or a field, and directions in which it slides are pinned. That can leave one cell's modulus a fifth too high. The moduli are Voigt's averages, an upper bound. Neighbours are counted within 1.32 times the cation's usual distance to its three nearest anions, and their means are over the cations. The mean bond length averages each kind of bond's median. The formation energy is from the elements' crystals and molecules, whose runs had their own cutoff and k-meshes, with no correction. The electrons' responses are plain r²SCAN's. The spectrum is of independent electrons on a finer mesh, with the empty bands raised by HSE06's shift. Tauc's line is fitted where α is 30,000 to 200,000 per cm, and no gap is given where it ends well below the cells' lowest transitions. The index is at 633 nm, from ε∞ in a finite field, with that spectrum's dispersion.", "check_against_measurements": {"summary": "Against measurements on dense films and bulk glasses of oxides and oxynitrides, this method's mean error, and its root-mean-square error in a change, were: density 1% low and 5% (45 cases); Young's modulus 18% low and 21% (29 cases); index 1% high and 3% (34 cases); dielectric constant κ 3% low and 37% (76 cases); Tauc gap 13% low and 23% (31 cases, and 1 with no value). Over amorphous materials of all sorts, they were 1% high and 2% for 50 bond lengths, and 1% high and 13% for 53 coordination numbers. No formation energy or thermal conductivity was compared.", "properties": {"density": {"bar": "met", "least_change_taken_as_resolved": "12%"}, "Young's modulus": {"bar": "missed, with an error in a change of 21% (23% among films), against a bar of 11% and 64% for predicting no change", "least_change_taken_as_resolved": "26%"}, "refractive index": {"bar": "missed, with an error in a change of 4.1% among films, against a bar of 3.5% and 19% for predicting no change", "least_change_taken_as_resolved": "7%"}, "dielectric constant κ": {"bar": "missed, with an error in a change of 37% (45% among films), against a bar of 15% and 90% for predicting no change", "least_change_taken_as_resolved": "57%"}, "Tauc gap": {"bar": "missed, with an error in a change of 23%, against a bar of 9% and 39% for predicting no change", "least_change_taken_as_resolved": "26%"}, "mean bond length": {"bar": "missed, with an error in a change of 2.7% among films, against a bar of 2% and 22% for predicting no change", "least_change_taken_as_resolved": "4%"}, "mean coordination number": {"bar": "missed, with an error in a change of 13% (15% among films), against a bar of 10% and 69% for predicting no change", "least_change_taken_as_resolved": "17%"}}}, "atoms_in_the_cell": {"Al": 20, "O": 62, "Si": 11, "Ti": 5}, "density_g_per_cm3": 2.986, "youngs_modulus_gpa": 123.215, "mean_coordination": 4.528, "mean_bond_length_angstrom": 1.777, "formation_energy_ev_per_atom": -3.124, "static_dielectric_constant": 7.711, "refractive_index": 1.71, "tauc_gap_ev": 4.442, "bulk_modulus_gpa": 82.53, "shear_modulus_gpa": 49.24, "electronic_dielectric_constant": 2.858, "hse06_gap_between_levels_at_gamma_ev": 4.605, "failures": [], "structure_from_the_learned_potential": {"cubic_cell_side_angstrom": 10.506, "positions_angstrom": {"Al": [[10.143, 4.657, 5.159], [0.952, 6.586, 7.269], [4.425, 6.584, 2.89], [9.134, 8.698, 1.274], [6.376, 0.216, 5.201], [7.916, 10.163, 10.065], [5.747, 3.989, 7.379], [2.896, 5.189, 8.811], [6.839, 0.884, 7.882], [5.671, 2.293, 10.055], [6.854, 7.23, 1.467], [3.701, 7.551, 5.345], [7.582, 4.271, 4.655], [0.55, 0.622, 0.075], [5.956, 5.563, 9.483], [9.123, 1.698, 5.725], [8.442, 5.941, 7.32], [8.822, 8.471, 3.985], [4.382, 9.282, 7.215], [2.27, 1.573, 2.654]], "O": [[5.708, 4.101, 0.058], [10.041, 5.902, 6.403], [9.204, 4.955, 3.706], [9.327, 4.878, 0.919], [5.049, 6.73, 4.541], [1.292, 4.305, 4.834], [6.988, 5.118, 8.019], [2.197, 3.129, 1.991], [3.574, 3.334, 5.987], [4.65, 9.632, 10.503], [3.642, 9.41, 5.536], [3.8, 5.243, 1.907], [7.471, 8.859, 0.654], [1.015, 2.676, 6.773], [9.466, 5.838, 8.804], [0.612, 1.032, 1.858], [9.427, 9.688, 2.761], [7.55, 1.142, 6.199], [4.972, 1.283, 5.116], [1.908, 7.253, 5.812], [7.878, 7.659, 7.214], [4.554, 4.902, 8.332], [4.047, 1.605, 10.024], [6.212, 5.698, 2.377], [8.893, 3.475, 5.7], [7.425, 6.313, 10.475], [9.911, 7.267, 0.558], [3.159, 9.036, 8.384], [2.784, 7.814, 0.403], [8.118, 10.043, 8.325], [5.96, 2.469, 8.176], [5.123, 7.817, 1.786], [9.822, 1.407, 4.171], [8.571, 1.514, 1.802], [5.769, 10.232, 7.042], [2.876, 7.43, 3.618], [9.485, 8.935, 5.516], [9.99, 0.657, 6.887], [4.867, 7.626, 6.77], [5.994, 2.14, 1.427], [2.397, 4.544, 10.308], [0.649, 1.458, 9.074], [2.036, 0.337, 6.823], [7.132, 3.328, 3.207], [1.993, 4.929, 7.271], [6.909, 1.012, 9.761], [5.071, 7.039, 9.831], [6.959, 0.62, 3.563], [3.398, 0.524, 1.899], [7.023, 8.829, 4.797], [4.528, 3.369, 3.457], [2.358, 1.28, 4.366], [1.995, 6.717, 8.724], [0.278, 8.313, 8.001], [2.042, 10.243, 10.375], [0.029, 7.372, 3.671], [8.307, 7.449, 2.558], [7.519, 5.863, 5.514], [1.196, 5.517, 2.066], [6.012, 3.736, 5.612], [1.368, 9.455, 4.448], [9.657, 10.041, 0.121]], "Si": [[7.129, 1.811, 2.533], [2.032, 3.762, 6.14], [9.048, 6.03, 10.314], [0.857, 1.254, 7.507], [4.378, 8.072, 0.319], [4.744, 2.831, 4.947], [1.43, 7.845, 4.292], [2.368, 10.464, 5.256], [3.577, 0.317, 0.329], [9.725, 0.812, 2.719], [2.36, 4.577, 1.393]], "Ti": [[9.984, 5.879, 2.314], [5.526, 4.055, 2.008], [1.892, 8.441, 9.386], [6.525, 7.398, 5.816], [9.284, 9.081, 7.241]]}}, "structure_relaxed_by_dft": {"cubic_cell_side_angstrom": 10.496, "positions_angstrom": {"Al": [[10.122, 4.657, 5.155], [0.96, 6.611, 7.236], [4.44, 6.557, 2.902], [9.111, 8.675, 1.294], [6.355, 0.212, 5.205], [7.901, 10.13, 10.048], [5.755, 3.99, 7.374], [2.912, 5.223, 8.766], [6.827, 0.881, 7.879], [5.668, 2.288, 10.045], [6.84, 7.21, 1.458], [3.692, 7.532, 5.333], [7.561, 4.284, 4.648], [0.542, 0.598, 0.09], [5.97, 5.552, 9.482], [9.104, 1.708, 5.73], [8.449, 5.944, 7.318], [8.775, 8.461, 3.985], [4.35, 9.296, 7.19], [2.26, 1.576, 2.641]], "O": [[5.725, 4.085, 0.053], [10.031, 5.92, 6.383], [9.173, 4.958, 3.708], [9.35, 4.837, 0.917], [5.053, 6.708, 4.558], [1.277, 4.298, 4.823], [7.003, 5.114, 8.013], [2.234, 3.095, 1.89], [3.567, 3.344, 5.991], [4.663, 9.633, 0.038], [3.64, 9.4, 5.501], [3.805, 5.241, 1.888], [7.458, 8.813, 0.627], [1.012, 2.668, 6.775], [9.48, 5.84, 8.796], [0.61, 1.016, 1.871], [9.391, 9.679, 2.772], [7.54, 1.134, 6.196], [4.962, 1.289, 5.111], [1.89, 7.271, 5.778], [7.874, 7.661, 7.226], [4.57, 4.921, 8.315], [4.037, 1.61, 10.027], [6.197, 5.681, 2.376], [8.87, 3.485, 5.708], [7.433, 6.264, 10.478], [9.893, 7.229, 0.6], [3.165, 9.114, 8.406], [2.795, 7.795, 0.385], [8.096, 10.026, 8.307], [5.952, 2.465, 8.167], [5.121, 7.814, 1.817], [9.804, 1.416, 4.181], [8.554, 1.513, 1.808], [5.754, 10.223, 7.034], [2.889, 7.405, 3.594], [9.493, 8.883, 5.502], [9.971, 0.64, 6.87], [4.825, 7.626, 6.783], [5.963, 2.129, 1.441], [2.378, 4.626, 10.269], [0.654, 1.394, 9.059], [2.022, 0.317, 6.78], [7.116, 3.306, 3.221], [1.978, 4.943, 7.253], [6.895, 0.999, 9.762], [5.116, 7.041, 9.862], [6.942, 0.591, 3.561], [3.42, 0.519, 1.941], [7.004, 8.826, 4.829], [4.506, 3.395, 3.464], [2.344, 1.318, 4.356], [2.056, 6.77, 8.65], [0.273, 8.315, 7.991], [2.05, 10.226, 10.425], [0.033, 7.369, 3.612], [8.26, 7.449, 2.573], [7.505, 5.879, 5.514], [1.215, 5.482, 2.098], [6.008, 3.744, 5.611], [1.384, 9.46, 4.369], [9.639, 10.006, 0.128]], "Si": [[7.108, 1.793, 2.54], [2.021, 3.76, 6.133], [9.054, 5.995, 10.312], [0.857, 1.231, 7.487], [4.393, 8.071, 0.343], [4.734, 2.84, 4.95], [1.434, 7.844, 4.24], [2.369, 10.463, 5.209], [3.583, 0.324, 0.362], [9.708, 0.808, 2.731], [2.371, 4.579, 1.365]], "Ti": [[9.994, 5.85, 2.316], [5.509, 4.037, 2.004], [1.905, 8.454, 9.378], [6.503, 7.4, 5.861], [9.282, 9.087, 7.226]]}}, "run_times": ["melt and quench on the learned potential PET-MAD-S 1.6 (with VASP's single points, to correct its pressure), 6 runs (98 to 103 atoms): 8,075 to 8,792 s each on 4 vCPUs (AMD EPYC).", "r²SCAN+rVV10 relaxation in VASP, 6 runs (98 to 103 atoms): 408 to 978 s each on 16 vCPUs (AMD EPYC, Intel Xeon).", "r²SCAN response to a field in VASP, 4 runs (98 atoms): 1,452 to 1,638 s each on 16 vCPUs (AMD EPYC).", "r²SCAN+rVV10 force constants in VASP, 4 runs (98 atoms): 586 to 743 s each on 16 vCPUs (AMD EPYC, Intel Xeon).", "r²SCAN+rVV10 elastic constants in VASP, 6 runs (98 to 103 atoms): 704 to 1,119 s each on 16 vCPUs (AMD EPYC, Intel Xeon).", "HSE06 levels in VASP, 4 runs (98 atoms): 145 to 211 s each on 16 vCPUs (AMD EPYC).", "r²SCAN optical spectrum in VASP, 4 runs (98 atoms): 452 to 644 s each on 16 vCPUs (AMD EPYC, Intel Xeon).", "r²SCAN response to a field in VASP (again, by damped steps, as the Born charges had missed their sum rule) (98 atoms): 1,189 s on 16 vCPUs (Intel Xeon)."]}